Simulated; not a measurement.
{"formula": "Ba2TaO4", "space_group": "I4/mmm", "property": "shifts of the vibrations at Γ with pressure", "method": {"name": "harmonic modes at Γ, from force constants by perturbation theory in r²SCAN, in cells with 2% less and more volume, with the shape and atoms relaxed", "program": "The DFT code, with our own scripts for the modes and their slopes", "known_error": "In our only test on a metal, Sb, the slope was nearly twice the measured one, while in 14 insulators without moments, half of 62 measured slopes, all under 10 cm⁻¹ per GPa, were met within 0.4."}, "notes": ["A Grüneisen parameter is −d ln ν/d ln V, and a slope is that times the frequency over the bulk modulus, both at zero pressure and 0 K.", "In our tests, two codes' Grüneisen parameters differed by up to 0.15 for lines above 170 cm⁻¹, and mostly by up to 0.4 for those from 90 to 150, and none under 90 was compared. For a line near 90 cm⁻¹ that pressure softens fast, they were −5.9 and −4.4.", "In our tests on 20 non-magnetic metals in r²SCAN, 1.5 times the k-points along each axis changed the highest line's Grüneisen parameter by 3% or less in 18, and by 10 and 14% in the other two.", "The k-points can move a metal's low modes far: in our tests a denser mesh raised one by half in one metal, and made a large imaginary one real in another.", "The values leave out spin–orbit coupling."], "caution": "Some of these results are doubtful; see the notes after them.", "structure": {"cell": {"a": 4.086, "c": 13.428}, "sites": [["Ba", "4e", 0, 0, 0.3507], ["Ta", "2a", 0, 0, 0], ["O", "4c", 0, 0.5, 0], ["O", "4e", 0, 0, 0.1507]], "relaxed_in": "r²SCAN", "starting_structure": "a calculated one from the Alexandria database"}, "values": {"highest_mode_slope_cm-1_per_GPa": 9.3, "highest_mode_gruneisen_parameter": 2.14, "least_gruneisen_parameter_of_modes_from_50_cm-1": 0.49, "modes": [{"frequency_cm-1": 93, "symmetry": "Eg", "allowed_in": "Raman", "gruneisen_parameter": 1.8, "slope_cm-1_per_GPa": 1.3, "kinetic_energy_and_motion": "Ba 99%"}, {"frequency_cm-1": 122, "symmetry": "Eu", "allowed_in": "infrared", "gruneisen_parameter": 1.9, "slope_cm-1_per_GPa": 1.9, "kinetic_energy_and_motion": "Ba 47%, Ta 45%"}, {"frequency_cm-1": 126, "symmetry": "A1g", "allowed_in": "Raman", "gruneisen_parameter": 2.0, "slope_cm-1_per_GPa": 2.0, "kinetic_energy_and_motion": "Ba 100%"}, {"frequency_cm-1": 142, "symmetry": "A2u", "allowed_in": "infrared", "gruneisen_parameter": 3.0, "slope_cm-1_per_GPa": 3.5, "kinetic_energy_and_motion": "Ba 47%, Ta 41%"}, {"frequency_cm-1": 224, "symmetry": "Eu", "allowed_in": "infrared", "gruneisen_parameter": 1.51, "slope_cm-1_per_GPa": 2.7, "kinetic_energy_and_motion": "O 90%"}, {"frequency_cm-1": 228, "symmetry": "Eg", "allowed_in": "Raman", "gruneisen_parameter": 0.82, "slope_cm-1_per_GPa": 1.5, "kinetic_energy_and_motion": "O 99%"}, {"frequency_cm-1": 316, "symmetry": "B2u", "allowed_in": "neither Raman nor infrared", "gruneisen_parameter": 0.56, "slope_cm-1_per_GPa": 1.4, "kinetic_energy_and_motion": "O 100%"}, {"frequency_cm-1": 361, "symmetry": "A2u", "allowed_in": "infrared", "gruneisen_parameter": 0.49, "slope_cm-1_per_GPa": 1.4, "kinetic_energy_and_motion": "O 76%, Ta 24%"}, {"frequency_cm-1": 364, "symmetry": "Eu", "allowed_in": "infrared", "gruneisen_parameter": 0.84, "slope_cm-1_per_GPa": 2.5, "kinetic_energy_and_motion": "O 91%"}, {"frequency_cm-1": 463, "symmetry": "A2u", "allowed_in": "infrared", "gruneisen_parameter": 1.34, "slope_cm-1_per_GPa": 5.0, "kinetic_energy_and_motion": "O 100%; stretches Ta–O"}, {"frequency_cm-1": 489, "symmetry": "A1g", "allowed_in": "Raman", "gruneisen_parameter": 1.33, "slope_cm-1_per_GPa": 5.2, "kinetic_energy_and_motion": "O 100%; stretches Ta–O"}, {"frequency_cm-1": 543, "symmetry": "Eu", "allowed_in": "infrared", "gruneisen_parameter": 2.14, "slope_cm-1_per_GPa": 9.3, "kinetic_energy_and_motion": "O 98%; stretches Ta–O"}], "bulk_modulus_GPa": 124, "percent_change_of_axes_for_1_percent_of_volume": {"a": 0.3, "c": 0.39}}, "ground_state": {"method": "r²SCAN", "program": "dft", "energy_above_hull_meV_per_atom": 37, "magnetic_order": "none"}, "notes_on_the_results": {"notes": ["If it's really a metal, free electrons largely hide the infrared lines.", "A separate calculation of its harmonic spectrum, by frozen waves, found no imaginary mode at its own wavevectors."]}, "run_times": {"this_property": ["r²SCAN relaxation in a fixed cell, 7 runs (7 atoms, 800 k-points): from 6 s (4 steps) to 9 s (3 steps) on 16 vCPUs, summing to 56 s.", "r²SCAN DFPT Γ-point phonons with their ground state, 3 runs (7 atoms, 800 k-points): 5.4 to 7.7 min each on 16 vCPUs (Intel Xeon), summing to 20 min.", "Together these used 5.6 vCPU-hours."]}}